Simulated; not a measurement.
{"formula": "Ba2TeO5", "space_group": "C2/c", "property": "elastic stiffness", "method": {"name": "r²SCAN, from the stresses under strains of about 1% with the atoms relaxed, at 0 K", "program": "dft", "known_error": "In our tests of r²SCAN on semiconductors and insulators without moments, the bulk modulus was typically 6% from the measured one (167 crystals), and the shear modulus 4%, mostly too high (57)."}, "notes": ["The constants are the independent ones, in Voigt's notation, with x along a and y in the plane of a and b.", "The values leave out spin–orbit coupling.", "The remaining notes are on the crystal's structure and ground state.", "The gap in r²SCAN is typically 20 to 30% too narrow, by our tests."], "values": {"bulk_modulus_GPa": null, "shear_modulus_GPa": null, "young_modulus_GPa": null, "poisson_ratio": null, "elastically_stable": false, "elastic_constants_GPa": {"C11": 148, "C12": 72.8, "C13": 66.9, "C22": 134, "C23": 46.1, "C33": 181, "C44": 2.4, "C55": 56.8, "C66": 42.7, "C15": -14.0, "C25": 7.5, "C35": -9.4, "C46": 15.0}, "density_g_per_cm3": 6.27}, "structure": {"cell": {"a": 13.034, "b": 6.119, "c": 7.661, "beta": 123.26}, "sites": [["Ba", "8f", 0.1624, 0.4948, 0.4803], ["Te", "4a", 0, 0, 0], ["O", "4e", 0, 0.8744, 0.25], ["O", "8f", 0.0543, 0.2797, 0.1232], ["O", "8f", 0.1664, 0.0958, 0.6262]], "relaxed_in": "r²SCAN", "starting_structure": "a calculated one from the Open Quantum Materials Database"}, "ground_state": {"method": "r²SCAN", "program": "dft", "energy_above_hull_meV_per_atom": 38, "magnetic_order": "none"}, "notes_on_the_results": {"notes": ["The crystal is mechanically unstable, and has no moduli: a strain in the proportions ε₄ = 1, ε₆ = −0.3 lowers its energy."]}, "run_times": {"this_property": ["r²SCAN relaxation in a fixed cell for the elastic constants, 9 runs (16 atoms, 72 k-points): from 7 s (1 step) to 21 s (5 steps) on 16 vCPUs (AMD EPYC), summing to 2.2 min."]}}